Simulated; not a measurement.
{"formula": "La7GaBi2N2", "space_group": "I4/mmm", "property": "orbital make-up of the electronic states", "method": {"name": "r²SCAN+rVV10, with Löwdin's projections of the states", "program": "our DFT code", "known_error": "In our tests on 61 crystals, our DFT code and VASP agreed within 0.05 eV on a centre and 1 point on a share nine times in ten, but another choice of orbitals often changes a share by 10 to 60% of itself, and typically moves a centre by 0.1 eV, or by 0.3 for an early metal's d and 0.7 for a metal's p."}, "notes": ["Our DFT code projects the states on free atoms' orbitals, made orthogonal by Löwdin's method, and our own script averages over energy, so counts and shares are approximate.", "A shell's centre is the mean energy of the middle 80% of its filled states, over all its element's atoms, and its marks are the means around their 10% and 90% points. Its count includes its share of the bonds, so a formally empty shell has one too.", "What a shell has below the lowest energy that is counted, as in the 2s bands of N, O and F, is left out, so its count can be short.", "Energies are from the Fermi level, and states are counted down to −12 eV, or −17 for Ga 4s and Bi 6s. A shell may have gaps between its marks, so its centre is a mean and needn't be a level. Weight in a distant band can pull a mark far out, and the centre too.", "Densities of states are of both spins, and are converged to about 5%, except beside narrow peaks and in dips. Those at the Fermi level are averaged over about 0.1 eV, so beside a steep edge they take in its tail.", "The rest of the states lies in shells that aren't named, such as most elements' outer s, or in no orbital, as between the atoms. Most metals' empty p shells aren't projected on, so their neighbours' counts and shares take in part of that weight.", "The d shell of La is wide enough to take in part of the neighbours' states, so its weight in the filled states and at the Fermi level can be too high.", "The f shell of La is empty in the free atom, so its count is mixed in from other states, and its weight in the filled states and at the Fermi level depends much on the projection.", "These states are calculated without spin–orbit coupling, which would split Bi 6p."], "values": {"filled_shells": {"La 5d": {"electrons_per_atom": 1.9, "centre_eV": -2.08, "lower_mark_eV": -4.8, "upper_mark_eV": -0.3}, "La 4f": {"electrons_per_atom": 0.2, "centre_eV": -2.03, "lower_mark_eV": -3.9, "upper_mark_eV": -0.2}, "Ga 4s": {"electrons_per_atom": 1.2, "centre_eV": -5.8, "lower_mark_eV": -6.0, "upper_mark_eV": -5.0}, "Ga 4p": {"electrons_per_atom": 2.2, "centre_eV": -1.22, "lower_mark_eV": -2.1, "upper_mark_eV": -0.8}, "Bi 6s": {"electrons_per_atom": 1.6, "centre_eV": -11.0, "lower_mark_eV": -11.1, "upper_mark_eV": -10.9}, "Bi 6p": {"electrons_per_atom": 3.7, "centre_eV": -2.59, "lower_mark_eV": -3.4, "upper_mark_eV": -1.7}, "N 2p": {"electrons_per_atom": 3.8, "centre_eV": -3.39, "lower_mark_eV": -4.3, "upper_mark_eV": -2.4}}, "states_at_the_fermi_level_per_eV_per_atom": 0.65, "mean_states_per_eV_per_atom_in_ranges_from_the_fermi_level": {"−1.5 to 0 eV": 0.51, "−0.3 to 0 eV": 0.53, "0 to 0.3 eV": 0.81, "0 to 1.5 eV": 1.25}, "shares_at_the_fermi_level_percent": {"La 5d": 76, "La 4f": 10, "Ga 4p": 4, "Bi 6p": 4, "N 2p": 2, "the rest": 4}, "states_at_the_fermi_level_per_eV_per_atom_of_its_element": {"La 5d": 0.85, "La 4f": 0.11, "Ga 4s": 0.006, "Ga 4p": 0.35, "Bi 6s": 0.007, "Bi 6p": 0.14, "N 2p": 0.063}}, "structure": {"cell": {"a": 5.013, "c": 26.811}, "sites": [["La", "2a", 0, 0, 0], ["La", "4e", 0, 0, 0.1909], ["La", "8g", 0, 0.5, 0.0881], ["Ga", "2b", 0, 0, 0.5], ["Bi", "4e", 0, 0, 0.3182], ["N", "4e", 0, 0, 0.0998]], "relaxed_in": "r²SCAN+rVV10", "starting_structure": "a calculated one from the Alexandria database"}, "ground_state": {"method": "r²SCAN+rVV10", "program": "our DFT code", "energy_above_hull_meV_per_atom": 19, "magnetic_order": "none"}, "notes_on_the_results": {"notes": ["Within 1.5 eV of the Fermi level the density of states, per eV and atom and averaged over about 0.1 eV, is highest (3.57) at the upper end of that range. Within 1.5 eV of the Fermi level it is lowest (0.27) at −0.70 eV."]}, "run_times": {"this_property": ["Our DFT code, r²SCAN+rVV10 single point with density of states (12 atoms, 7×7×7 k-mesh, 13×13×13 k-mesh for the density of states): 44 s on 16 vCPUs (AMD EPYC)."]}}